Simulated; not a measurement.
{"formula": "Na2CaZrSi2O7F2", "space_group": "P2_1/c", "property": "point defect", "of": {"defect": "P on Si's site", "site": ["Si", "4e", 0.097, 0.1193, 0.6697]}, "method": {"name": "r²SCAN supercell at one k-point, searched from several starting structures in PBEsol, corrected for its size, and set against HSE06's band edges", "program": "VASP 6.6.1, with our DFT code for the band edges and the permittivity, and pydefect 0.10.1 for the correction"}, "notes": ["The remaining notes are on the crystal's structure and ground state.", "The gap in r²SCAN is typically 20 to 30% too narrow, by our tests."], "caution": "Some of these results are doubtful; see the notes after them.", "structure": {"cell": {"a": 7.276, "b": 10.495, "c": 10.018, "beta": 89.93}, "sites": [["Na", "4e", 0.1139, 0.0743, 0.1182], ["Na", "4e", 0.3721, 0.5648, 0.3781], ["Ca", "4e", 0.1278, 0.7017, 0.1076], ["Zr", "4e", 0.3735, 0.197, 0.3892], ["Si", "4e", 0.097, 0.1193, 0.6697], ["Si", "4e", 0.3457, 0.6203, 0.8345], ["O", "4e", 0.1253, 0.6507, 0.8382], ["O", "4e", 0.1343, 0.5194, 0.226], ["O", "4e", 0.1625, 0.143, 0.5156], ["O", "4e", 0.1666, 0.2363, 0.7648], ["O", "4e", 0.381, 0.0245, 0.2861], ["O", "4e", 0.4126, 0.6464, 0.9859], ["O", "4e", 0.4221, 0.7285, 0.7333], ["F", "4e", 0.1331, 0.611, 0.5168], ["F", "4e", 0.3742, 0.1267, 0.9879]], "relaxed_in": "r²SCAN", "starting_structure": "a measured one from the Crystallography Open Database"}, "values": {"host_band_gap_eV": 6.73, "stable_charges": [1, -1], "further_charges_may_be_stable": true, "transition_levels": [{"charges": "+1/-1", "above_valence_band_eV": 5.08, "below_conduction_band_eV": 1.65}], "formation_energy_with_fermi_level_at_valence_band_top_eV": {"+1": -3.41, "-1": 6.75}, "formation_energy_with_fermi_level_in_mid_gap_eV": -0.04, "growth_for_these_energies": {"favours_the_defect": "most", "chemical_potentials_from_elements_at_0_K_eV": {"P": -0.05, "Si": -1.46}, "in_equilibrium_with": ["solid Na₂ZrSi₂O₇ from the Materials Project", "solid NaF from the Materials Project", "solid NaP₇ from the Materials Project", "solid ZrSiO₄ from the Materials Project", "solid Ca₅(PO₄)₃F from the Materials Project", "solid Na₂ZrSi₄O₁₁ from the Materials Project"]}}, "ground_state": {"method": "r²SCAN", "program": "our DFT code", "energy_above_hull_meV_per_atom": 0, "magnetic_order": "none"}, "notes_on_the_results": {"notes": ["Charges from +1 to −1 were calculated, in a supercell of 120 atoms whose images lie 12.4 Å apart. There, at one mean-value k-point, away from Γ, VASP relaxed 13 defect structures with PBEsol, and then, with r²SCAN, the best at each charge that the defect held. A relaxation stops, often at its first step in the second functional, once it is predicted to gain under 4 meV more in the first or 8 meV in the second, and that gain is counted. One that runs out of steps may have up to 50 meV left. The size correction (after Kumagai and Oba) uses a static permittivity of 7.4 to 13.1 by axis. Of two sites it is on the one that is lowest at a charge of +1, by 0.24 eV in PBEsol. Its other charges were started only there, and on another site its levels may differ.", "Aligned by the mean electrostatic potential, HSE06's valence-band top lies 0.81 eV below r²SCAN's, and its conduction-band bottom 0.40 eV above r²SCAN's, whose gap is 5.53 eV with the supercell's settings. Unless it is said below, a deep level stays put while those edges move, so its depth changes by that edge's shift.", "The level (+1/−1) takes more than one electron at once, but there the charge 0 lies 0.00 eV higher with its electron self-trapped (and its self-interaction taken out), so near that a negative U isn't shown.", "At a charge of +1, it has 4 O at 1.50 to 1.57 Å, where Si had 4 O at 1.59 to 1.65 Å. At a charge of −1, it has 3 O at 1.55 to 1.61 Å, where Si had 4 O at 1.59 to 1.65 Å (of which 1 O is now 3.02 Å away), and lies 1.2 Å off the site.", "The following capture's numbers are only for information, and aren't settled, since one of its two states is never stable. At a charge of 0 the defect can capture a hole from the valence-band top, which frees 5.08 eV. The atoms then move, by 2.4 amu^½ Å in mass-weighted distance, and give 1.32 eV to phonons, so the emission peaks at 3.76 eV. Of that relaxation, 0.44 eV is the correction for the cell's size, mostly for the ions' polarisation beyond it. The motion and its forces are only those within the cell. By the forces that set off that motion, the phonons' mean energy is 83 meV, and so the Huang–Rhys factor is 16. That makes the band 0.78 eV wide at half its height in the cold, and 0.81 eV at 300 K. The two states' parabolas cross 2.7 eV up, which is the classical barrier to capture without light. Any error in HSE06's gap passes into these energies. This capture is at the level (+1/0), 5.08 eV above the valence-band top and 1.65 eV below the conduction-band bottom. That isn't among the levels above, since the state at a charge of 0 misses being stable by 0.00 eV where it comes nearest. In that state the electron traps itself. 87% of its orbital is on one Zr. The Zr's 5 bonds to O, of 2.03 to 2.18 Å, lengthen by between 0.05 and 0.12 Å, and its bond to F, of 2.09 Å, lengthens by 0.02 Å.", "With the Fermi level at the valence-band top, the formation energy is 1.68 eV at a charge of 0. By these runs that charge is never stable.", "F₂ and O₂ are taken as no richer than at 1000 K and 1 bar, and all else is at 0 K. With the Fermi level less than 3.41 eV above the valence-band top its energy is below zero, so it would form until it had pushed the Fermi level back.", "Only the nearest neighbours are listed, so longer bonds may be left out. HSE06 often makes so wide a gap too narrow, by a few tenths of an eV or, in the widest, by over 2 eV, so levels may lie further from one edge or both than is given, and one just inside the true gap may be missed. The edges' error also passes into the formation energies of charged states, and of those with a shallow or localised carrier."], "on_the_method": {"known_error": "Twenty donors' levels were 0.15 eV from measured ones on average, but the seven deeper than 0.1 eV were 0.4 off and the worst 1.4; formation energies were 0.5 eV off for Schottky and Frenkel pairs, nearly all in halides, and a like calculation of neutral oxygen vacancies was 0.8 eV off."}}, "run_times": {"this_property": ["Our DFT code, r²SCAN single point (60 atoms, 16 k-points): 8 s on 16 vCPUs (AMD EPYC).", "Our DFT code, HSE06 single point with band energies (60 atoms, 12 k-points, bands at 3 k-points): 5.2 min on 32 vCPUs (Intel Xeon).", "Our DFT code, r²SCAN single point with band energies (60 atoms, 36 k-points, bands at 4 k-points): 39 s on 16 vCPUs (Intel Xeon).", "Our DFT code, r²SCAN DFPT Γ-point phonons, permittivity and Born charges with their ground state (60 atoms, 16 k-points, further k-points of its own for the field's response): 7.2 min on 16 vCPUs (Intel Xeon).", "pydefect, finite-size charge corrections, 19 runs: 2 to 4 s each on 4 vCPUs, summing to 52 s.", "Its runs, timed or not, include those on the perfect crystal, and any on an element, but not those behind its hull of competing phases."]}}